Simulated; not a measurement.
{"material": "W(110) on HfO₂(111) (baddeleyite structure)", "family": "metal films on oxides and halides", "design": {"metal": "W(110)", "substrate": "HfO2(111)"}, "interface": "W(110) on HfO₂(111) (baddeleyite structure)", "metal_structure": "bcc", "model": "A clean film on a clean face, at 0 K. It is strained to a common cell with at least six of its atoms to a layer, and never to a smaller one or a multiple of that, even where the two lattices match, so it usually meets the face at many different sites. The work of adhesion is the work to part them, or twice the metal's surface energy if that is less. The contact angle follows from it by the Young–Dupré equation.", "method": "r²SCAN+rVV10 with PAW at 450 eV, in the DFT code. The learned potential PET-MAD searched for the face's reconstruction and the film's placing, and DFT relaxed the lowest that it found, with the ceramic's lower half held and the film's outer layers rigid. There is no dipole correction. Each material's crystal and surface energy, and an insulator's band edges, were calculated once beforehand, and aren't among this design's timed runs.", "check_against_measurements": {"summary": "The work of adhesion was compared with published wetting, mostly read at second hand (Harding 1970, Ogino 1973, Li 1992, Gladkikh 2015, and others). Nearly all is of liquid drops, whose works were divided by 0.78, the median ratio of the liquids' measured tensions to the calculated surface energies. On 46 pairs, changes were 0.73 J/m² off, against 0.84 for predicting none, but changes of substrate alone were no better than predicting none, and Fe, Co and Ni on silica came out about 1 J/m² too low. So the least change is supported only for a change of metal. A single contact angle, fitted to all pairs, does better, at 0.60. Pairs that reacted in the laboratory were left out, though some are allowed here, such as Ti on MgO. The angle was not scored, and the height and the barrier are unchecked. Three pairs that were found later, on Y₂O₃ and BaTiO₃, were missed by 0.4 to 0.6 J/m², and leave those figures nearly as they are. Only 16 of the listed crystals were compared, so the rest are unchecked, as are films of Sb, Bi and compounds.", "properties": {"work of adhesion": {"bar": "missed, with an error in a change of 0.73 J/m² where at most 0.45 was allowed, and 73% of signs right where 80% were needed", "least_change_taken_as_resolved": "0.8 J/m²"}}, "failed": {"a work of adhesion's change between two substrates": "an error in a change of 0.68 J/m², against a bar of 0.45 and 0.60 for predicting no change"}}, "work_of_adhesion_J_per_m2": 1.75, "work_to_part_J_per_m2": 1.75, "work_to_part_before_sides_relax_J_per_m2": 2.46, "work_to_part_by_PET_MAD_J_per_m2": 1.22, "given_back_as_sides_relax_J_per_m2": {"film": 0.15, "ceramic": 0.55}, "contact_angle_degrees": 124, "metal_surface_energy_J_per_m2": 3.91, "ceramic_surface_energy_mean_of_both_faces_J_per_m2": 1.7, "first_layer_above_highest_ceramic_atom_angstrom": 1.61, "first_layer_to_nearest_ceramic_atom": {"W–O": {"least_angstrom": 2.0, "mean_angstrom": 2.39, "film_atoms": 7, "film_atoms_near_the_least": 4, "near_means_within_angstrom": 0.35}, "W–Hf": {"least_angstrom": 2.94, "mean_angstrom": 3.18, "film_atoms": 7, "film_atoms_near_the_least": 6, "near_means_within_angstrom": 0.35}}, "in_the_top_angstrom_of_a_cell_of_the_bare_face": "4 O and 1 Hf", "area_angstrom2": 48.7, "film_principal_strains": [0.0548, -0.0666], "angle_as_laid_between_film_shortest_in_plane_bond_and_face_shortest_repeat_degrees": 19.7, "k_mesh": [4, 4, 1], "electron_barrier_with_HSE06_edges_eV": 1.82, "ceramic_HSE06_gap_on_its_mesh_eV": 5.71, "barrier_range_over_the_middle_atoms_eV": 0.99, "barrier_definition": "The bulk's HSE06 conduction edge, lined up on the electrostatic potential at the slab's middle atoms, less the slab's r²SCAN+rVV10 Fermi level. The range is the span of those atoms' line-ups. That span is between single sites of a thin, relaxed slab, and isn't the mean's error. In 173 test designs the innermost atoms alone moved the mean by at most about 0.25 eV.", "bulk_HSE06_and_r2SCAN_edges_seconds_on_16_CPUs": 60, "crystals": ["HfO₂ is indexed in P21/c, with a = 5.092 Å, b = 5.184 Å, c = 5.259 Å, β = 99.3°, as DFT relaxed it."], "structure_relaxed_by_PET_MAD": {"cell_angstrom": [[7.267, 0.0, 0.0], [-3.101, 6.702, 0.0], [0.0, 0.0, 27.33]], "elements": ["O", "O", "O", "O", "Hf", "Hf", "Hf", "Hf", "O", "O", "O", "O", "O", "O", "O", "O", "Hf", "Hf", "Hf", "Hf", "O", "O", "O", "O", "O", "O", "O", "O", "Hf", "Hf", "Hf", "Hf", "O", "O", "O", "O", "W", "W", "W", "W", "W", "W", "W", "W", "W", "W", "W", "W", "W", "W", "W", "W", "W", "W", "W", "W", "W", "W", "W", "W", "W", "W", "W", "W"], "positions_angstrom": [[3.306, 3.54, 5.5], [-1.061, 2.864, 5.762], [1.013, 5.406, 5.832], [-2.454, 6.222, 6.024], [2.962, 5.24, 6.432], [-0.739, 4.831, 6.506], [4.325, 2.302, 6.684], [0.366, 1.568, 6.77], [5.73, 0.674, 7.08], [2.417, 1.566, 7.152], [4.611, 4.088, 7.614], [0.294, 3.426, 7.744], [-0.493, 5.786, 8.302], [2.439, 5.121, 8.471], [0.431, 0.906, 8.705], [4.34, 1.838, 8.887], [2.438, 0.87, 9.251], [5.83, 0.379, 9.336], [0.58, 4.411, 9.484], [4.01, 3.934, 9.579], [2.166, 2.946, 9.946], [-1.279, 3.907, 10.178], [0.881, 6.357, 10.339], [3.81, 5.726, 10.523], [6.206, 1.369, 11.175], [1.786, 0.753, 11.354], [4.03, 3.397, 11.69], [0.684, 4.013, 11.739], [-1.24, 3.17, 12.183], [2.275, 2.647, 12.165], [4.118, 6.604, 12.321], [0.312, 6.129, 12.356], [-1.481, 5.222, 12.788], [2.282, 6.0, 12.93], [0.056, 1.817, 13.478], [3.604, 1.308, 13.027], [2.104, 5.969, 14.965], [4.761, 7.112, 15.188], [2.774, 8.926, 15.172], [0.851, 10.78, 15.172], [0.151, 7.953, 14.991], [5.465, 9.873, 15.048], [6.564, 5.096, 15.018], [1.628, 4.602, 17.319], [4.309, 5.559, 17.332], [2.376, 7.46, 17.331], [0.463, 9.387, 17.333], [7.01, 6.506, 17.317], [5.08, 8.435, 17.363], [3.144, 10.358, 17.328], [2.019, 6.038, 19.594], [4.69, 6.996, 19.594], [2.766, 8.91, 19.594], [0.842, 10.825, 19.594], [0.095, 7.953, 19.594], [5.437, 9.868, 19.594], [6.614, 5.081, 19.594], [1.645, 4.602, 21.83], [4.316, 5.56, 21.83], [2.392, 7.474, 21.83], [0.468, 9.389, 21.83], [6.988, 6.517, 21.83], [5.064, 8.432, 21.83], [3.139, 10.347, 21.83]]}, "structure_relaxed_by_DFT": {"cell_angstrom": [[7.267, 0.0, 0.0], [-3.101, 6.702, 0.0], [0.0, 0.0, 27.33]], "elements": ["O", "O", "O", "O", "Hf", "Hf", "Hf", "Hf", "O", "O", "O", "O", "O", "O", "O", "O", "Hf", "Hf", "Hf", "Hf", "O", "O", "O", "O", "O", "O", "O", "O", "Hf", "Hf", "Hf", "Hf", "O", "O", "O", "O", "W", "W", "W", "W", "W", "W", "W", "W", "W", "W", "W", "W", "W", "W", "W", "W", "W", "W", "W", "W", "W", "W", "W", "W", "W", "W", "W", "W"], "positions_angstrom": [[3.306, 3.54, 5.5], [-1.061, 2.864, 5.762], [1.013, 5.406, 5.832], [-2.454, 6.222, 6.024], [2.962, 5.24, 6.432], [-0.739, 4.831, 6.506], [4.325, 2.302, 6.684], [0.366, 1.568, 6.77], [5.73, 0.674, 7.08], [2.417, 1.566, 7.152], [4.611, 4.088, 7.614], [0.294, 3.426, 7.744], [-0.493, 5.786, 8.302], [2.439, 5.121, 8.471], [0.431, 0.906, 8.705], [4.34, 1.838, 8.887], [2.438, 0.87, 9.251], [5.83, 0.379, 9.336], [0.58, 4.411, 9.484], [4.011, 3.939, 9.593], [2.158, 2.951, 9.92], [-1.278, 3.896, 10.135], [0.878, 6.353, 10.328], [3.804, 5.723, 10.508], [6.199, 1.368, 11.15], [1.778, 0.756, 11.313], [4.019, 3.373, 11.662], [0.674, 3.992, 11.704], [-1.24, 3.161, 12.163], [2.263, 2.625, 12.148], [4.134, 6.62, 12.317], [0.315, 6.103, 12.352], [-1.503, 5.199, 12.678], [2.298, 5.986, 12.879], [0.09, 1.841, 13.445], [3.587, 1.29, 12.967], [2.125, 5.986, 14.941], [4.778, 7.084, 15.151], [2.806, 8.925, 15.139], [0.896, 10.794, 15.136], [0.208, 7.965, 14.944], [5.494, 9.864, 15.045], [6.592, 5.113, 15.018], [1.65, 4.62, 17.269], [4.329, 5.568, 17.282], [2.412, 7.477, 17.272], [0.497, 9.397, 17.266], [7.031, 6.526, 17.25], [5.114, 8.446, 17.302], [3.168, 10.364, 17.277], [2.033, 6.049, 19.529], [4.705, 7.006, 19.529], [2.78, 8.921, 19.529], [0.856, 10.836, 19.529], [0.109, 7.964, 19.529], [5.452, 9.878, 19.529], [6.629, 5.092, 19.529], [1.66, 4.613, 21.764], [4.331, 5.57, 21.764], [2.407, 7.485, 21.764], [0.483, 9.4, 21.764], [7.002, 6.528, 21.764], [5.078, 8.442, 21.764], [3.154, 10.357, 21.764]]}, "run_times": ["search of a film's placings with PET-MAD (64 atoms): 51 s on 16 vCPUs (AMD EPYC).", "r²SCAN+rVV10 relaxation of a slab, 5 runs (28 to 64 atoms): 36 to 207 s each on 16 vCPUs (AMD EPYC).", "r²SCAN+rVV10 levels of a slab (64 atoms): 35 s on 16 vCPUs (AMD EPYC)."]}